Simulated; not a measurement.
{"formula": "RbTlPdBr4", "space_group": "Pmmm", "property": "band gap", "method": {"name": "HSE06, without phonons or spin–orbit coupling, but for the values that name the coupling", "program": "dft", "known_error": "In our tests on nine compounds of Pd, Pt or Ir without moments, none an oxide, fluoride or chloride, HSE06 missed the measured gap by 0.3 eV on average, either way."}, "notes": ["HSE06's band edges were sought on its k-mesh, at points where the ground state's bands lie at or near their edges, and where its own levels pointed to a narrower gap. So a place that symmetry doesn't fix is usually taken from those bands, and is only rough.", "The change that spin–orbit coupling makes to the gap is from HSE06 made self-consistent with it.", "In our tests on five halides of Tl or Pb, HSE06's gap with the coupling was 0.4 to 1.0 eV narrower than the measured one.", "Coordinates of k are in the reciprocal axes of the conventional cell."], "structure": {"cell": {"a": 4.358, "b": 7.386, "c": 7.533}, "sites": [["Rb", "1a", 0, 0, 0], ["Tl", "1g", 0, 0.5, 0.5], ["Pd", "1d", 0.5, 0, 0.5], ["Br", "4v", 0.5, 0.236, 0.2704]], "relaxed_in": "r²SCAN+rVV10", "starting_structure": "a calculated one from the Open Quantum Materials Database"}, "values": {"band_gap_eV": 2.15, "gap_type": "indirect", "valence_top_at": "near k = (0.2, 0.5, 0.5)", "conduction_bottom_at": "zone-boundary point k = (0, 0.5, 0.5)", "least_direct_gap_eV": 2.2, "least_direct_gap_at": "near k = (0.17, 0.5, 0.5)", "band_gap_with_spin_orbit_eV": 2.12, "least_direct_gap_with_spin_orbit_eV": 2.18}, "ground_state": {"method": "r²SCAN+rVV10", "program": "dft", "energy_above_hull_meV_per_atom": 15, "band_gap_eV": 1.25, "band_gap_with_spin_orbit_eV": 1.16, "magnetic_order": "none"}, "notes_on_the_results": {"notes": ["At their nearest, the two edges' k-points lie 0.29 Å⁻¹ apart."]}, "run_times": {"this_property": ["HSE06 single point with band energies, 2 runs (7 atoms): 8 s (16 k-points, bands at 2 k-points) and 19 s (72 k-points, bands at 6 k-points) on 16 vCPUs (Intel Xeon).", "HSE06+SOC single point with band energies (7 atoms, 16 k-points, bands at 2 k-points): 80 s on 16 vCPUs (Intel Xeon).", "Together these used 29 vCPU-minutes."]}}